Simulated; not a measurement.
{"film": "amorphous Ga–Zn oxide (Ga:Zn = 5:1)", "defect": "one added F", "series": "Added F atoms in amorphous Ga–Zn oxide (Ga:Zn = 5:1), from site to site", "method": "Plane-wave PAW DFT in our DFT code, at the one k-point (¼, ¼, ¼) and at the film's own fixed lattice. r²SCAN found the structures, with the middle of a smooth cutoff at 330 eV in the searches and then at 540 eV. HSE06, DD-PBE0 and HISS are single points at those structures, at 510 eV. DD-PBE0 has 1/ε∞ = 0.309 of exact exchange, by the film's calculated ε∞, and HISS is a double range-separated hybrid. An even number of electrons was relaxed without spin, and then tested for a lower magnetic state in r²SCAN, but not in the hybrids. \"HSE06, relaxed\" is no single point, but has each structure converged again in HSE06. At each charge DFT relaxed starting structures about the site. Where a first round of those gave a form of the wanted sort, with an even number of electrons, a learned potential proposed more. The lowest form of that sort was taken, which needn't be the lowest in the cell. Where hops were searched, it then settled, step by step, into any lower minimum that it reaches with its charge kept, either over less than 0.2 eV or, if that minimum is no hop away, by a way no higher than its lowest hop. The film wasn't annealed about it. Only the ion F⁻ was searched, between the film's atoms or in the place of an O that it pushes out. The first starts lay within about 3.5 Å of the chosen O, and were followed wherever they relaxed to. A formation energy has the Fermi level at the same method's conduction edge, counts F from ½F₂ at rest, and has Kumagai and Oba's correction for a charge's images. The edges are from a 2×2×2 mesh through Γ. Electrons that spread over more than a quarter of the atoms are the band's, and give no value. Atoms' charges and spins, lengths and harmonic wavenumbers are r²SCAN's, the last with all but the defect's own atoms held. A free energy adds the ideal gases, those atoms' modes and an O₂'s spin states, less the chosen O's three modes for each O of the film that those atoms include or replace, and no other change in the film's vibrations or edges. To see whether the glass itself had relaxed, each of r²SCAN's forms was undone and relaxed, which can miss a gain. A form one hop away wasn't, and may include one. It's the end of a hop that was recorded, and others may end lower. In, Ga and Zn count as bonded to O, F or N within 2.65, 2.35 and 2.5 Å, and to Cl within 0.35 more. Two anions are bonded within 2.1 Å, or 2.3 with Cl. A metal's count of O leaves out an added O₂. Its bond to O is broken or made if it passes that length by 0.15 Å on both sides. Coordinates are in Å from the middle of the defect's anions, or from the O that has most of a lone hole, as are a form's distances to the chosen site and to other forms. The film's change leaves out any atom that is added or taken out, with its bonds.", "film's_making": "The film is modelled by 8 cubic, periodic and stoichiometric cells of 174 atoms, with no surface and no hydrogen of their own. A learned potential cooled each from a melt, at 10 K/ps from 1,900 to 700 K, at no pressure. r²SCAN relaxed the cells to zero pressure, though a cube keeps a shear stress of about 1 GPa, and aged them: it put a vacancy (neutral, and +2) or a proton at each O, or a hydride beside each metal atom, relaxed, undid that and relaxed again, and kept any form that was over 0.04 eV lower with no O–O or metal–metal bond. A wider search can still find lower ones. A sputtered or ALD film isn't made so, and its structure may differ.", "known_errors": "At 30 sites of ten such defects in three compositions, r²SCAN's search was repeated with up to twice the starts and other random shakes. Of their 55 forms, 51 kept their energy within 0.05 eV. The other four differed by 0.3 to 0.5 eV (20 to 35% of r²SCAN's mean gap), two each way, so a search can miss a lower form. In cells four times as large, relaxed again in r²SCAN at the lower cutoff and with no new search, 55 formation energies moved by 0.13 eV, and 39 levels by 0.12 (root mean squares; both about 9% of that gap). Those of charged added O, of two holes and of two trapped electrons moved by up to 0.5. At the same structures, 16 r²SCAN levels differed in VASP by 0.04 eV, and 47 formation energies by 0.08 (root mean squares; 3 and 6% of that gap).", "lab_check": "No energy or level of this defect in an amorphous film was compared with a measurement, so those and their trends with composition are unchecked. In crystals, the enthalpies of making ZnF₂ and GaF₃ from their metals' oxides and F₂, with O₂ given off, were compared with measured ones, at 298 K and with r²SCAN's harmonic modes. HSE06's were 2.5% off (0.05 eV for each F; a root mean square), within our bar of 0.2 eV, r²SCAN's and DD-PBE0's 3%, and HISS's 6%. HSE06's gap of amorphous InGaZnO₄ is 21% under measured ones, and DD-PBE0's and HISS's are 8 to 9% over.", "cell": {"atoms": "Ga60 Zn12 O102", "side_Å": 12.77, "film's_density_g/cm³": 5.2}, "site": "cell 1, site 151, an O that was chosen at random, apart from its cell's others", "cell's_gap_eV": {"r²SCAN": 2.16, "HSE06": 3.38, "DD-PBE0": 4.69, "HISS": 4.34, "HSE06, relaxed": 3.43}, "calculated_static_permittivity_in_the_correction": 11.0, "charges": [{"charge": "−1", "starting_structures": "45", "it_is": "a fluoride ion", "its_anions": [{"atom": "F", "its_metals_(and_how_many_O_each_has)": "Ga at 1.87 Å (3 O)", "Bader_charge_e": -0.81}], "from_the_chosen_site_Å": 4.61, "film's_change": {"furthest_move": "O by 0.66 Å", "move_over_0.5_Å": "1 O and 1 Ga", "bonds_broken": "3 Ga–O"}, "atoms_within_3.5_Å_xyz": "F 0.00 0.00 0.00; Ga -1.08 -1.31 0.79; Ga -0.03 2.38 -0.38; O -0.04 -2.55 -0.09; O -0.77 1.62 -1.86; Ga 1.48 -1.84 -1.05; Ga 2.54 0.55 0.21; O 1.60 2.09 0.39; O -1.12 -0.46 2.41; O -1.41 2.18 0.85; O 2.35 -1.27 0.57; Ga -0.96 1.38 2.47; O 2.53 -0.02 -1.61; O 0.77 -1.23 -2.69; O -2.84 -1.43 0.37; O -2.14 -1.15 -2.26", "its_own_atoms'_wavenumbers_cm⁻¹": [461, 242, 206], "formation_energy_eV": {"r²SCAN": -3.5, "HSE06": -3.55, "DD-PBE0": -4.19, "HISS": -4.3, "HSE06, relaxed": -3.58}, "of_which_the_images'_correction_in_r²SCAN_eV": 0.13, "to_add_for_a_free_energy_eV": {"against": "1 bar of F₂", "100 °C": 0.33}}], "note_on_the_runs": "A run of rough relaxations has up to four, with the time of all and the steps of the longest.", "run_times": ["rough r²SCAN relaxations of a search, in our DFT code, 14 runs (174 to 175 atoms): 63 to 1,176 s each on 4 vCPUs (AMD EPYC, Intel Xeon).", "relaxations with a learned potential, and not DFT (175 atoms): 6 s on one shared H100.", "r²SCAN relaxation and single point, in our DFT code, 2 runs (174 to 175 atoms): 221 to 324 s each on 8 vCPUs (AMD EPYC, Intel Xeon).", "single points in HSE06, DD-PBE0, HISS, with the search for lower states, in our DFT code, 2 runs (174 to 175 atoms): 40 to 42 s each on one H100.", "HSE06 relaxation and single point, in our DFT code, 2 runs (174 to 175 atoms): 21 to 22 s each on one H100.", "r²SCAN force constants by finite differences, in our DFT code, 2 runs (174 to 175 atoms): 147 to 201 s each on 8 vCPUs (AMD EPYC).", "the molecule F₂ in each method, with its modes, in our DFT code (2 atoms): 155 s on 8 vCPUs (AMD EPYC).", "single points in r²SCAN, HSE06, DD-PBE0, HISS, with the search for lower states, in our DFT code (174 atoms): 123 s on one H100.", "single points in HSE06, with the search for lower states, in our DFT code (174 atoms): 44 s on one H100."]}